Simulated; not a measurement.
{"formula": "Sr6NiAu2", "space_group": "R-3", "property": "relaxed structure and formation energy", "method": {"name": "r²SCAN", "program": "dft", "known_error": "On magnetic metals in our tests, it missed measured formation enthalpies by 0.08 eV per atom and volumes by 2% on average. Its competing phases and elements may have used any of our builds. Put on one zero, their energies agreed within 0.13 meV per atom in nine of ten, but about one magnetic run in fifty ended in another state."}, "notes": ["A learned potential took the relaxation's first steps, and DFT finished it. No distortion of lower symmetry was looked for, except any that an order of spins or orbitals brings, so the crystal may be unstable against one.", "The values with spin–orbit coupling rest on a further run, with no atom moved and the spins started along c. All the others leave it out.", "The hull is built from a list of measured and predicted phases of these elements, in the same method. Most of those were relaxed by a learned potential and then loosely by DFT, which in a few left the potential's cell as it was.", "In our tests the cohesive energies of 22 transition metals missed by 0.4 eV per atom on average, and a compound carries its elements' errors in proportion.", "The states at the Fermi level are averaged over about 0.1 eV.", "The formation energy is relative to fcc Sr (ferromagnetic in r²SCAN, unlike the real metal; the moments lower that metal by about 8 meV per Sr atom), ferromagnetic fcc Ni and fcc Au.", "Our list of phases has no other structure of this formula, so none was compared."], "caution": "Some of these results are doubtful; see the notes after them.", "values": {"formation_energy_eV_per_atom": -0.321, "energy_above_hull_meV_per_atom": 87, "cohesive_energy_eV_per_atom": 2.8, "band_gap_eV": 0.0, "states_at_fermi_level_per_eV_per_atom": 0.59, "unenhanced_sommerfeld_coefficient_mJ_per_K2_per_mol_of_atoms": 1.39, "density_g_per_cm3": 4.48, "volume_Å3_per_atom": 40.25, "magnetic_order": "ferromagnetic", "kind_of_order_is_decided_in_this_method": false, "net_moment_μB_per_formula_unit": 0.1, "formation_energy_with_spin_orbit_eV_per_atom": -0.32, "band_gap_with_spin_orbit_eV": 0.0, "states_at_fermi_level_with_spin_orbit_per_eV_per_atom": 0.58, "dimensions_of_bonding": 3, "is_polar": false, "nearest_neighbours_Å": {"Sr–Ni": 3.0, "Sr–Au": 3.1}, "neighbours": {"Sr": "1 Ni at 3.00 Å and 2 Au at 3.10 and 3.12 Å", "Ni": "6 Sr at 3.00 Å [octahedron]", "Au": "6 Sr (3 at 3.10 and 3 at 3.12 Å) [octahedron, angles 86 to 93°]"}, "shortest_distances_of_other_pairs_Å": {"Ni–Au": 3.68}, "lowest_mixture_of_other_formulas": [{"formula": "Sr5Au2", "space_group": "C2/c", "share_of_atoms": 0.778, "formation_energy_eV_per_atom": -0.513, "structure_is_by_analogy": true}, {"formula": "Sr2Ni3", "space_group": "P-3m1", "share_of_atoms": 0.185, "formation_energy_eV_per_atom": -0.048, "structure_is_from": "OQMD"}, {"formula": "Sr", "share_of_atoms": 0.037}], "energy_above_that_mixture_meV_per_atom": 87}, "structure": {"cell": {"a": 7.636, "c": 21.524}, "sites": [["Sr", "18f", -0.0028, 0.3177, 0.0816], ["Ni", "3a", 0, 0, 0], ["Au", "6c", 0, 0, 0.1708]], "relaxed_in": "r²SCAN", "before_relaxation": {"source": "a calculated one from the Alexandria database", "space_group": "R-3", "cell": {"a": 7.653, "c": 21.561}, "sites": [["Sr", "18f", 0.0014, 0.3206, 0.0812], ["Ni", "3a", 0, 0, 0], ["Au", "6c", 0, 0, 0.1715]]}}, "notes_on_the_results": {"notes": ["The magnetic order is undecided, since no order with opposed spins was tried. DFT often gives a metal weak moments that the real one lacks, so this one's may not be real."]}, "run_times": {"relaxation_and_ground_state": ["The learned potential PET-OMat, first guess at the structure, which DFT may not use (9 atoms): 10 s on 4 vCPUs (Intel Xeon).", "r²SCAN single point, 4 runs (9 atoms): from 14 s (98 k-points, light settings) to 56 s (98 k-points, spin-polarised, light settings) on 4 vCPUs (Intel Xeon), summing to 2.3 min.", "r²SCAN relaxation, 3 runs (9 atoms): from 21 s (320 k-points, 4 steps) to 96 s (320 k-points, spin-polarised, 4 steps) on 16 vCPUs (Intel Xeon), summing to 2.5 min.", "r²SCAN single point with band energies (9 atoms, 320 k-points, bands at 138 k-points, spin-polarised): 1.8 min on 16 vCPUs (Intel Xeon).", "r²SCAN single point with density of states (9 atoms, 4×4×4 k-mesh, 8×8×8 k-mesh for the density of states, spin-polarised): 35 s on 16 vCPUs (Intel Xeon).", "r²SCAN+SOC single point with density of states (9 atoms, 4×4×4 k-mesh, 8×8×8 k-mesh for the density of states): 1.8 min on 16 vCPUs (Intel Xeon).", "Together these used 1.9 vCPU-hours."]}}